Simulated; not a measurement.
{"formula": "Pd12Ag3Al", "space_group": "P4/mmm", "property": "relaxed structure and formation energy", "method": {"name": "r²SCAN", "program": "dft", "known_error": "On alloys and other crystals with few anions or none in our tests, it missed measured formation enthalpies by 0.05 eV per atom and volumes by 1.5% on average. Its competing phases and elements may have used any of our builds. Put on one zero, their energies agreed within 0.13 meV per atom in nine of ten, but about one magnetic run in fifty ended in another state."}, "notes": ["A learned potential took the relaxation's first steps, and DFT finished it. No distortion of lower symmetry was looked for, except any that an order of spins or orbitals brings, so the crystal may be unstable against one.", "The hull is built from a list of measured and predicted phases of these elements, in the same method. Most of those were relaxed by a learned potential and then loosely by DFT, which in a few left the potential's cell as it was.", "In our tests the cohesive energies of 22 transition metals missed by 0.4 eV per atom on average, and a compound carries its elements' errors in proportion.", "The states at the Fermi level are averaged over about 0.1 eV.", "A label such as Pd1 counts that element's sites, in the structure's order.", "The formation energy is relative to fcc Pd (ferromagnetic in r²SCAN, unlike the real metal; the moments lower that metal by about 10 meV per Pd atom), fcc Ag and fcc Al.", "Our list of phases has no other structure of this formula, so none was compared."], "values": {"formation_energy_eV_per_atom": -0.177, "energy_above_hull_meV_per_atom": 25, "cohesive_energy_eV_per_atom": 4.02, "band_gap_eV": 0.0, "states_at_fermi_level_per_eV_per_atom": 1.02, "unenhanced_sommerfeld_coefficient_mJ_per_K2_per_mol_of_atoms": 2.4, "density_g_per_cm3": 11.11, "volume_Å3_per_atom": 15.2, "magnetic_order": "none", "list_of_orders": [{"order": "parallel spins (0.2 μB on Pd)", "energy_meV_per_magnetic_atom": -0.9}, {"order": "no moments", "energy_meV_per_magnetic_atom": 0}], "dimensions_of_bonding": 3, "is_polar": false, "nearest_neighbours_Å": {"Pd–Al": 2.69, "Pd–Pd": 2.69, "Pd–Ag": 2.79}, "neighbours": {"Pd1, Pd3 and Pd4": "8 Pd at 2.79 to 2.81 Å and 4 Ag at 2.79 to 2.80 Å [cuboctahedron]", "Pd2": "8 Pd at 2.69 Å and 4 Al at 2.80 Å [cuboctahedron]", "Pd5": "8 Pd (2 at 2.69, 4 at 2.80 and 2 at 2.81 Å), 2 Al at 2.69 Å and 2 Ag at 2.81 Å [cuboctahedron]", "Ag1 and Ag2": "12 Pd at 2.79 to 2.81 Å [cuboctahedron]", "Al": "12 Pd (8 at 2.69 and 4 at 2.80 Å) [cuboctahedron]"}, "shortest_distances_of_other_pairs_Å": {"Ag–Al": 3.82, "Ag–Ag": 3.95, "Al–Al": 3.96}, "lowest_mixture_of_other_formulas": [{"formula": "PdAg", "space_group": "R-3m", "share_of_atoms": 0.375, "formation_energy_eV_per_atom": -0.076, "structure_is_from": "the Materials Project"}, {"formula": "Pd5Al", "space_group": "Pnma", "share_of_atoms": 0.375, "formation_energy_eV_per_atom": -0.463, "structure_is_from": "the Materials Project"}, {"formula": "Pd", "share_of_atoms": 0.25}], "energy_above_that_mixture_meV_per_atom": 25}, "structure": {"cell": {"a": 3.956, "c": 15.538}, "sites": [["Pd", "1a", 0, 0, 0], ["Pd", "1b", 0, 0, 0.5], ["Pd", "2g", 0, 0, 0.2541], ["Pd", "4i", 0, 0.5, 0.1269], ["Pd", "4i", 0, 0.5, 0.3826], ["Ag", "1c", 0.5, 0.5, 0], ["Ag", "2h", 0.5, 0.5, 0.2543], ["Al", "1d", 0.5, 0.5, 0.5]], "relaxed_in": "r²SCAN", "before_relaxation": {"source": "a calculated one from the Alexandria database", "space_group": "P4/mmm", "cell": {"a": 4.002, "c": 15.693}, "sites": [["Pd", "1a", 0, 0, 0], ["Pd", "1b", 0, 0, 0.5], ["Pd", "2g", 0, 0, 0.2542], ["Pd", "4i", 0, 0.5, 0.1272], ["Pd", "4i", 0, 0.5, 0.3831], ["Ag", "1c", 0.5, 0.5, 0], ["Ag", "2h", 0.5, 0.5, 0.2546], ["Al", "1d", 0.5, 0.5, 0.5]]}}, "notes_on_the_results": {"notes": ["This is the lowest state found from 13 collinear starts. The list's distances and energies, per magnetic atom, are from rougher runs with fewer k-points, on the structure relaxed from parallel spins. With the two compared states relaxed and with the full k-points, the lowest of them loses its moments. The atoms that count as magnetic here are 5/12 of the Pd."]}, "run_times": {"relaxation_and_ground_state": ["The learned potential PET-MAD, first guess at the structure, which DFT may not use (16 atoms): 18 s on 4 vCPUs (AMD EPYC).", "r²SCAN single point, 18 runs (16 atoms): from 23 s (196 k-points, light settings) to 3.5 min (196 k-points, spin-polarised, light settings) on 4 vCPUs (Intel Xeon), summing to 22 min.", "r²SCAN single point, 8 runs: from 23 s (32 atoms, 100 k-points, spin-polarised, light settings) to 2.5 min (16 atoms, 864 k-points, spin-polarised) on 16 vCPUs, summing to 7.1 min.", "r²SCAN relaxation (16 atoms, 196 k-points, 5 steps): 13 s on 16 vCPUs (Intel Xeon).", "r²SCAN single point with band energies (16 atoms, 196 k-points, bands at 111 k-points): 11 s on 16 vCPUs (AMD EPYC).", "Together these used 3.5 vCPU-hours."]}}